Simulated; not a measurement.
{"formula": "VB2", "space_group": "P6/mmm", "property": "relaxed structure and ground state", "method": {"name": "LDA", "program": "dft", "in_general": "The crystal is relaxed with density functional theory in a plane-wave PAW code, using LDA, the local density approximation, with spin. DFT starts from a learned potential's guess (PET-MAD or PET-OMat) where that lies near the starting structure, and from the starting structure too where the guess goes far. A few collinear magnetic orders are tried wherever a moment survives, and the relaxation keeps the starting symmetry unless such an order lowers it. All this is at 0 K, for perfectly ordered crystals, without zero-point energy, spin–orbit coupling, a Hubbard U or long-range dispersion forces.", "caveats": ["Its PAW files were made for PBE, and in tests two programs' LDA formation energies typically differed by 0.01 eV per atom, and by 0.02 in oxides."]}, "values": {"volume_Å3_per_atom": 7.48, "density_g_per_cm3": 5.37, "formation_energy_eV_per_atom": -0.808, "band_gap_eV": 0.0, "magnetic_order": "none"}, "structure": {"cell": {"a": 2.958, "c": 2.962}, "sites": [["V", "1a", 0, 0, 0], ["B", "2d", "1/3", "2/3", 0.5]], "relaxed_in": "LDA", "starting_structure": "a measured one from the Crystallography Open Database", "before_relaxation": {"space_group": "P6/mmm", "cell": {"a": 2.998, "c": 3.056}, "sites": [["V", "1a", 0, 0, 0], ["B", "2d", "1/3", "2/3", 0.5]]}}, "measured": ["Measured at 295 K: a = 2.998 Å and c = 3.056 Å (Terlan et al., Acta Crystallographica B, 2015; COD 2107290). The relaxed volume is 5.7% smaller."], "notes_on_the_results": {"notes": ["Relaxed VB₂: space group P6/mmm, 3 atoms in the primitive cell, 7.48 Å³ per atom, 5.37 g/cm³", "Neighbours: V has 12 B at 2.26 Å and 8 V at 2.96 Å. B has 3 B at 1.71 Å and 6 V at 2.26 Å.", "Formation energy: −0.808 eV per atom, from bcc V (space group Im-3m) and α-rhombohedral B (space group R-3m).", "Magnetism: no moments. No lower state came from starting with parallel spins.", "Band gap (LDA): none, so it is a metal. The density of states at the Fermi level, averaged over about 0.1 eV, is 0.39 per eV per atom."]}, "run_times": {"this_calculation": ["LDA single point, 4 runs (3 atoms): from 1 s (8×8×8 k-mesh, spin-polarised) to 2 s (12×12×12 k-mesh, spin-polarised, light settings) on 4 vCPUs (AMD EPYC), summing to 6 s.", "LDA relaxation, 2 runs (3 atoms): 4 s (13×13×13 k-mesh, 5 steps) and 6 s (22×22×22 k-mesh, 3 steps) on 4 vCPUs (AMD EPYC).", "LDA single point with band energies (3 atoms, 13×13×13 k-mesh, bands at 632 k-points): 2 s on 4 vCPUs (AMD EPYC).", "Together these used 72 vCPU-seconds."]}}